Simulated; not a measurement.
{"formula": "Ca3Al2Si3O12", "space_group": "Ia-3d", "property": "the elastic constants, and the bulk, shear and Young's moduli, in HSE06", "method": {"name": "small strains in HSE06, starting from the crystal as relaxed in HSE06", "program": "dft", "run_in": "HSE06", "as_run": ["The DFT code strained the relaxed crystal in HSE06. Its stresses are corrected for a coarse k-mesh by runs of r²SCAN."], "in_general": "The crystal is relaxed in HSE06, with D3 dispersion if its ground state is in HSE06+D3 or has layers, chains or molecules, and strained slightly along each independent direction, in its magnetic order. Each cell's atoms are relaxed on a coarse k-mesh, and r²SCAN's change of stress on a fine one corrects for that, except in magnetic, correlated or nearly gapless insulators. The moduli are Hill's means at 0 K. The DFT code relaxes the crystal and each strained cell's atoms, and gives the stresses. Our own scripts combine them and fit the constants."}, "notes": ["The DFT code strained the relaxed crystal in HSE06. Its stresses are corrected for a coarse k-mesh by runs of r²SCAN."], "structure": {"cell": {"a": 11.849}, "sites": [["Ca", "24c", 0.125, 0, 0.25], ["Al", "16a", 0, 0, 0], ["Si", "24d", 0.375, 0, 0.25], ["O", "96h", 0.0382, 0.0447, 0.6513]], "relaxed_in": "HSE06", "starting_structure": "a measured one from the Crystallography Open Database"}, "values": {"bulk_modulus_in_HSE06_in_GPa": 168, "shear_modulus_in_HSE06_in_GPa": 107, "Young's_modulus_in_HSE06_in_GPa": 264}, "notes_on_the_results": {"notes": ["Elastic constants in GPa (atoms relaxed under strains of about 1%): C₁₁ = 318, C₁₂ = 92.3, C₄₄ = 103.", "A polycrystal, by Hill's mean: bulk modulus 168 GPa, shear modulus 107 GPa, Young's modulus 264 GPa, Poisson's ratio 0.24.", "Held at the hybrid's lattice and not its own, and with its atoms relaxed, r²SCAN gives a bulk modulus of 170 GPa and a shear modulus of 108 GPa."]}, "run_times": {"this_calculation": ["r²SCAN relaxation in a fixed cell for the elastic constants, 3 runs (80 atoms, 3×3×3 k-mesh): from 22 s (4 steps) to 45 s (5 steps) on 16 vCPUs, summing to 1.7 min.", "HSE06 relaxation in a fixed cell for the elastic constants, 2 runs (80 atoms, 2 k-points, 3 steps): 22 to 30 s each on 16 vCPUs.", "r²SCAN single point for the elastic constants, 2 runs (80 atoms, 2 k-points): 17 s each on 4 vCPUs (Intel Xeon).", "r²SCAN single point for the elastic constants, 2 runs (80 atoms, 3×3×3 k-mesh): 14 to 16 s each on 16 vCPUs.", "Together these used 52 vCPU-minutes."]}}